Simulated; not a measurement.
{"formula": "Au2SiTe3", "space_group": "Cc", "property": "Mössbauer parameters", "of": {"nucleus": "197Au"}, "method": {"name": "r²SCAN+rVV10", "program": "dft", "known_error": "Those of linear gold(I) were 11 to 38% too small, and those of square-planar gold(III) up to 1.9 mm/s off, most of all where the measured one is near zero."}, "notes": ["Spin–orbit coupling is left out, which can move the gradients at and beside Au and Te. In our tests it moved some heavy elements' by next to nothing, and Bi's in Bi₂Se₃ by over half.", "The remaining notes are on the crystal's structure and ground state.", "Without spin–orbit coupling, a narrow gap in r²SCAN+rVV10 of a compound of Sb, Te, Hg or Tl can be too wide as well as too narrow."], "caution": "The crystal's structure or ground state is in some doubt; see the notes after the results.", "structure": {"cell": {"a": 7.073, "b": 13.475, "c": 7.013, "beta": 91.75}, "sites": [["Au", "4a", 0, 0.1514, 0], ["Au", "4a", 0.1806, 0.2685, 0.7203], ["Si", "4a", 0.1431, 0.4278, 0.1469], ["Te", "4a", 0.4959, 0.438, 0.1656], ["Te", "4a", 0.4744, 0.0716, 0.317], ["Te", "4a", 0.5451, 0.2326, 0.8042]], "relaxed_in": "r²SCAN+rVV10", "starting_structure": "a guess, made by putting other elements into another crystal's structure, and relaxing or resizing it with learned potentials"}, "values": {"sites": {"Au1": {"isomer_shift_mm_per_s": null, "quadrupole_splitting_mm_per_s": -3.0, "Vzz_1e21_V_per_m2": -27.3, "asymmetry": 0.46, "Vzz_axis": "towards a neighbouring Te"}, "Au2": {"isomer_shift_mm_per_s": null, "quadrupole_splitting_mm_per_s": -2.12, "Vzz_1e21_V_per_m2": -18.6, "asymmetry": 0.68, "Vzz_axis": "at 25° to its shortest bond (to Te)"}}}, "ground_state": {"method": "r²SCAN+rVV10", "program": "dft", "energy_above_hull_meV_per_atom": 72, "magnetic_order": "none"}, "notes_on_the_results": {"notes": ["The parameters are for atoms at rest. Velocities are for the γ ray of 77.3 keV. The splitting has the sign of eQVzz, for the ground level's tabulated quadrupole moment Q of +547 mb (Stone, IAEA, INDC(NDS)-0833, 2021). A site's number counts its element's sites in the structure's order.", "At Au1 the isomer shift comes out as +1.25 mm/s.", "At Au2 the isomer shift comes out as −0.49 mm/s.", "By Löwdin's projections in the DFT code, Au1's d orbitals hold 9.76 electrons, and dxy + dx²−y² − (dxz + dyz)/2 − dz² is +0.13, with z along the axis of Vzz; Au2's d orbitals hold 9.80 electrons, and dxy + dx²−y² − (dxz + dyz)/2 − dz² is +0.04, with z along the axis of Vzz. These counts move charge from anions to cations, so they compare only between sites with like neighbours, and to about 0.03 electron. A positive imbalance makes Vzz more positive, but uneven p orbitals, which aren't counted, often outweigh it.", "The isomer shift is against a source in Pt, from the density at the nucleus by a straight line that is fitted to the measured shifts of 12 sites. It misses those by nearly a fifth of their range, so the shift isn't given as a value.", "The remaining notes are on the crystal's structure and ground state.", "The crystal's relaxation moved far from the starting structure.", "We don't give the band gap with spin–orbit coupling, which is in doubt."]}, "run_times": {"this_property": ["r²SCAN+rVV10 single point with electric field gradients (12 atoms, 128 k-points): 91 s on 4 vCPUs (Intel Xeon).", "r²SCAN+rVV10 single point (12 atoms, 128 k-points): 18 s on 16 vCPUs (AMD EPYC).", "Together these used 11 vCPU-minutes."]}}